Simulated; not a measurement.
{"formula": "Zn3(AsO4)2·8H2O", "space_group": "C2/m", "property": "phonon spectrum", "method": {"name": "harmonic phonons by finite displacements in r²SCAN+rVV10", "program": "The DFT code for the forces and phonopy 4.13 for the interpolation, with our own scripts for the force constants and sums", "known_error": "In our tests of r²SCAN on insulators without moments, the highest optical frequency at Γ, without any longitudinal shift, was typically 1.3% from the measured one (91 crystals) and the entropy at 298 K 1.2% (62), with nine in ten within about 6 and 4%, but one soft polar mode was 30% too low."}, "notes": ["The force constants are from frozen waves at 9 distinct wavevectors, on a superlattice that is at least 16 Å across.", "The LO–TO splitting is from Born charges and ε∞ found by perturbation theory with r²SCAN.", "The optical frequencies at Γ are without the shift of the longitudinal modes.", "The sums over the modes are given whether or not the crystal survives to each temperature, and leave out anharmonicity and thermal expansion.", "An instability between the calculated wavevectors could be missed, as could a weak one to a uniform strain.", "The Debye temperature is that of a Debye spectrum with the same mean frequency, and can lie far from the usual one, which rests on the sound waves.", "The dispersion's lines are in the reciprocal axes of the conventional cell, and run from Γ up to the wave that doubles the primitive cell. A point with * is interpolated, which is least sure for the lowest branches, and can make a real mode imaginary. At ζ = 0 the longitudinal modes have their shift for that direction. Only the lowest and the highest modes are listed, and … stands for the rest.", "Wavevectors q are in the reciprocal axes of the conventional cell. After ≡ comes the shortest equivalent one.", "The remaining notes are on the crystal's structure and ground state.", "The gap in r²SCAN+rVV10 is typically 20 to 30% too narrow, by our tests."], "caution": "The crystal's structure or ground state is in some doubt; see the notes after the results.", "structure": {"cell": {"a": 10.18, "b": 13.063, "c": 4.724, "beta": 105.2}, "sites": [["Zn", "2a", 0, 0, 0], ["Zn", "4g", 0, 0.3816, 0], ["H", "8j", 0.0346, 0.2132, 0.2813], ["H", "8j", 0.1224, 0.083, 0.64], ["H", "8j", 0.1261, 0.2965, 0.4869], ["H", "8j", 0.1879, 0.1322, 0.9509], ["As", "4i", 0.315, 0, 0.3742], ["O", "4i", 0.1474, 0, 0.3804], ["O", "4i", 0.4063, 0, 0.7279], ["O", "8j", 0.0992, 0.1176, 0.8077], ["O", "8j", 0.1003, 0.2684, 0.2865], ["O", "8j", 0.159, 0.3895, 0.7901]], "relaxed_in": "r²SCAN+rVV10", "starting_structure": "a measured one from the Crystallography Open Database"}, "values": {"has_imaginary_modes": false, "highest_frequency_cm-1": 3518, "optical_frequencies_at_gamma_cm-1": [74, 102, 106, 109, 113, 127, 144, 147, 151, 166, 166, 167, 174, 180, 183, 188, 191, 196, 205, 209, 210, 215, 220, 231, 231, 234, 239, 252, 258, 261, 267, 276, 283, 289, 295, 297, 318, 325, 329, 341, 346, 358, 378, 382, 397, 407, 409, 438, 442, 451, 455, 461, 600, 644, 653, 654, 665, 672, 696, 720, 729, 730, 753, 757, 763, 787, 788, 801, 821, 821, 829, 834, 836, 857, 867, 896, 900, 909, 940, 944, 951, 986, 1006, 1035, 1605, 1609, 1645, 1662, 1666, 1673, 1697, 1701, 3146, 3147, 3167, 3175, 3190, 3190, 3207, 3215, 3366, 3373, 3375, 3383, 3477, 3479, 3481, 3493], "highest_longitudinal_frequency_at_gamma_cm-1": 3516, "frequencies_at_zone_boundary_cm-1": {"q = (1/2, 1/2, 0)": [48, 54, 58, 76, 94, 106, 110, 119, 124, 132, 137, 160, 162, 168, 172, 176, 180, 186, 188, 192, 194, 196, 204, 205, 215, 220, 225, 231, 238, 245, 252, 261, 266, 267, 275, 284, 290, 304, 304, 317, 320, 331, 342, 356, 359, 378, 381, 397, 408, 424, 440, 446, 451, 455, 469, 625, 632, 655, 655, 662, 679, 699, 711, 725, 754, 757, 762, 782, 791, 799, 799, 818, 822, 835, 839, 844, 856, 880, 893, 896, 928, 934, 947, 971, 972, 1011, 1034, 1606, 1607, 1649, 1658, 1669, 1676, 1696, 1702, 3146, 3150, 3170, 3176, 3194, 3196, 3211, 3236, 3368, 3371, 3380, 3381, 3479, 3479, 3494, 3498], "q = (1, 0, 0) ≡ (0, 1, 0)": [49, 53, 64, 86, 92, 97, 109, 112, 132, 144, 148, 151, 151, 165, 173, 174, 176, 182, 189, 191, 197, 199, 203, 204, 213, 222, 224, 230, 235, 242, 251, 261, 263, 273, 275, 282, 283, 295, 305, 316, 327, 339, 349, 354, 359, 371, 383, 386, 412, 433, 439, 444, 452, 452, 474, 600, 652, 654, 657, 660, 678, 698, 712, 720, 762, 775, 777, 780, 786, 790, 790, 817, 820, 830, 841, 850, 858, 883, 886, 898, 921, 936, 962, 967, 976, 1011, 1036, 1606, 1606, 1652, 1657, 1657, 1681, 1695, 1703, 3145, 3158, 3166, 3177, 3177, 3196, 3216, 3235, 3370, 3371, 3376, 3383, 3471, 3481, 3489, 3518], "q = (1/2, 1/2, 1/2)": [87, 93, 100, 108, 114, 117, 119, 119, 132, 135, 140, 146, 150, 158, 168, 169, 173, 179, 182, 187, 193, 201, 207, 211, 215, 218, 222, 228, 235, 245, 251, 253, 256, 266, 268, 290, 292, 301, 313, 313, 332, 334, 339, 344, 353, 363, 373, 378, 403, 410, 436, 451, 461, 482, 489, 619, 620, 646, 648, 678, 686, 696, 715, 721, 727, 746, 766, 784, 785, 792, 796, 805, 821, 826, 846, 860, 870, 874, 874, 890, 909, 936, 938, 963, 978, 1005, 1027, 1629, 1630, 1646, 1657, 1658, 1668, 1686, 1696, 3143, 3147, 3173, 3173, 3188, 3188, 3224, 3261, 3368, 3376, 3389, 3400, 3476, 3480, 3483, 3486], "q = (1, 0, 1/2)": [92, 92, 97, 102, 104, 116, 117, 129, 130, 136, 148, 151, 154, 154, 158, 167, 172, 174, 184, 188, 198, 200, 201, 210, 217, 219, 227, 229, 235, 236, 237, 261, 273, 276, 279, 280, 284, 311, 312, 314, 326, 338, 343, 344, 346, 365, 368, 376, 405, 408, 437, 454, 459, 482, 486, 606, 630, 642, 652, 678, 684, 686, 715, 732, 738, 762, 768, 770, 771, 790, 796, 805, 822, 822, 853, 857, 868, 875, 882, 884, 909, 936, 942, 955, 982, 1007, 1028, 1626, 1633, 1648, 1656, 1659, 1670, 1686, 1695, 3142, 3148, 3172, 3179, 3182, 3185, 3229, 3259, 3365, 3386, 3388, 3393, 3473, 3478, 3484, 3488], "q = (0, 0, 1/2)": [102, 102, 103, 106, 109, 112, 117, 121, 130, 137, 139, 153, 156, 161, 165, 165, 171, 172, 188, 190, 197, 200, 206, 210, 212, 214, 226, 229, 231, 239, 239, 258, 271, 272, 276, 279, 287, 302, 304, 306, 331, 336, 344, 345, 359, 366, 370, 386, 397, 409, 438, 448, 464, 485, 488, 609, 631, 646, 647, 676, 686, 704, 714, 722, 726, 741, 748, 775, 790, 796, 802, 806, 812, 837, 857, 862, 868, 874, 878, 883, 905, 930, 949, 962, 977, 1003, 1027, 1630, 1630, 1645, 1658, 1660, 1666, 1686, 1697, 3143, 3147, 3171, 3173, 3181, 3200, 3229, 3257, 3372, 3374, 3380, 3407, 3477, 3478, 3485, 3488]}, "dispersion_cm-1": {"(ζ, 0, 0)": {"ζ = 0": [0, 0, 0, 74, 102, 108, 109, 113, 127, 144, 147, 151, 166, 167, 167, 174, 180, "…", 3383, 3479, 3481, 3486, 3493], "ζ = 1/2*": [42, 49, 61, 79, 93, 108, 108, 119, 123, 131, 146, 152, 164, 167, 169, "…", 3383, 3474, 3483, 3487, 3502], "ζ = 1": [49, 53, 64, 86, 92, 97, 109, 112, 132, 144, 148, 151, 151, 165, 173, "…", 3383, 3471, 3481, 3489, 3518]}, "(0, ζ, 0)": {"ζ = 0": [0, 0, 0, 74, 102, 106, 109, 113, 127, 144, 147, 155, 166, 166, 172, 174, 180, "…", 3383, 3477, 3479, 3493, 3516], "ζ = 1/2*": [31, 35, 50, 88, 91, 100, 109, 112, 124, 143, 149, 153, 163, 165, 174, "…", 3382, 3474, 3484, 3488, 3517], "ζ = 1": [49, 53, 64, 86, 92, 97, 109, 112, 132, 144, 148, 151, 151, 165, 173, "…", 3383, 3471, 3481, 3489, 3518]}, "(0, 0, ζ)": {"ζ = 0": [0, 0, 0, 74, 102, 106, 109, 113, 127, 145, 147, 151, 166, 167, 167, 174, 183, "…", 3405, 3479, 3481, 3483, 3493], "ζ = 1/4": [54, 62, 87, 96, 100, 112, 121, 126, 127, 135, 147, 152, 157, 159, 167, "…", 3406, 3478, 3480, 3483, 3491], "ζ = 1/2": [102, 102, 103, 106, 109, 112, 117, 121, 130, 137, 139, 153, 156, 161, 165, "…", 3407, 3477, 3478, 3485, 3488]}}, "density_of_states": {"bin_width_cm-1": 200, "percent_of_modes": [19, 24, 6, 14, 13, 2, 0, 0, 7, 0, 0, 0, 0, 0, 0, 5, 5, 4]}, "mean_frequency_cm-1": 953, "mean_frequency_by_element_cm-1": {"Zn": 170, "H": 1694, "As": 326, "O": 436}, "debye_temperature_of_the_mean_frequency_K": 1828, "widest_gap_cm-1": 1439, "branch_groups": [{"branches": 55, "range_cm-1": [0, 490], "kinetic_energy_percent": {"O": 70, "Zn": 16}}, {"branches": 30, "range_cm-1": [600, 986], "kinetic_energy_percent": {"H": 69, "O": 27}}, {"branches": 1, "range_cm-1": [1003, 1012], "kinetic_energy_percent": {"H": 95}}, {"branches": 1, "range_cm-1": [1027, 1036], "kinetic_energy_percent": {"H": 96}}, {"branches": 2, "range_cm-1": [1605, 1633], "kinetic_energy_percent": {"H": 94}}, {"branches": 6, "range_cm-1": [1644, 1703], "kinetic_energy_percent": {"H": 94}}, {"branches": 2, "range_cm-1": [3142, 3158], "kinetic_energy_percent": {"H": 93}}, {"branches": 6, "range_cm-1": [3166, 3264], "kinetic_energy_percent": {"H": 94}}, {"branches": 4, "range_cm-1": [3365, 3407], "kinetic_energy_percent": {"H": 95}}, {"branches": 4, "range_cm-1": [3471, 3518], "kinetic_energy_percent": {"H": 93}}], "zero_point_energy_meV_per_atom": 177.2, "vibrational_free_energy_meV_per_atom": {"50 K": 177, "100 K": 176, "200 K": 170, "298 K": 159, "600 K": 99, "1000 K": -22}, "vibrational_entropy_J_per_K_mol_atoms": {"50 K": 0.8, "100 K": 3.2, "200 K": 8.5, "298 K": 13.2, "600 K": 24.2, "1000 K": 34.0}, "isochoric_heat_capacity_J_per_K_mol_atoms": {"50 K": 1.8, "100 K": 5.4, "200 K": 10.2, "298 K": 13.2, "600 K": 17.9, "1000 K": 20.5}, "isochoric_specific_heat_at_298_K_J_per_g_K": 0.791, "mean_on_site_force_constant_N_per_m": {"Zn": 150, "H": 249, "As": 782, "O": 401}, "rms_displacement_along_one_axis_at_298_K_Å": {"Zn": 0.094, "H": 0.163, "As": 0.078, "O": 0.107}, "rms_displacement_along_one_axis_at_0_K_Å": {"Zn": 0.044, "H": 0.133, "As": 0.036, "O": 0.064}, "rms_displacement_by_axis_at_298_K_Å": {"Zn": {"a": 0.095, "b": 0.097, "c": 0.091}, "H": {"a": 0.173, "b": 0.167, "c": 0.151}, "As": {"a": 0.074, "b": 0.088, "c": 0.073}, "O": {"a": 0.11, "b": 0.109, "c": 0.102}}}, "ground_state": {"method": "r²SCAN+rVV10", "program": "dft", "energy_above_hull_meV_per_atom": 0, "magnetic_order": "none"}, "notes_on_the_results": {"notes": ["The zone's boundary is listed only where a wave doubles the cell. The softest mode there has 39% of its kinetic energy on O, 31% on Zn and 29% on As.", "The remaining notes are on the crystal's structure and ground state.", "Learned potentials relaxed some other structures of this formula and put them higher, and DFT didn't calculate them, so one may still be lower."]}, "run_times": {"this_property": ["r²SCAN+rVV10 single point, 386 runs: from 5 s (37 atoms, 48 k-points) to 2.2 min (148 atoms, 12 k-points) on 16 vCPUs, summing to 2.9 h.", "r²SCAN DFPT permittivity and Born charges with their ground state (37 atoms, 36 k-points, further k-points of its own for the field's response): 18 s on 16 vCPUs (AMD EPYC).", "phonopy, phonon spectrum and thermal properties from given force constants (37 atoms): 15 s on 4 vCPUs (AMD EPYC).", "phonopy, phonon density of states from given force constants (37 atoms): 7 s on 4 vCPUs (AMD EPYC).", "phonopy, phonon dispersion from given force constants (37 atoms): 2 s on 4 vCPUs (AMD EPYC).", "Together these used 47 vCPU-hours."]}}